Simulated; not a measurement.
{"formula": "BOF", "space_group": "Cm", "property": "spin–orbit splittings at the band edges", "method": {"name": "r²SCAN with spin–orbit coupling", "program": "dft", "known_error": "In our tests on 11 semiconductors with no atom heavier than tellurium, r²SCAN's split-off energies were typically 5% under the measured ones (in Carrier and Wei, arXiv:cond-mat/0403409), while its gaps are usually too narrow, and its spin splittings have had only one test against measurement (Sakano et al., arXiv:1205.3005)."}, "notes": ["The bands, and so the gap, were made self-consistent with spin–orbit coupling, with no atom moved.", "Coordinates of k are in the reciprocal axes of the conventional cell.", "The remaining notes are on the crystal's structure and ground state.", "The gap in r²SCAN+rVV10 is typically 20 to 30% too narrow, by our tests."], "values": {"r²SCAN_gap_without_the_coupling_eV": 7.91, "r²SCAN_gap_with_the_coupling_eV": 7.91, "valence_top_at": "near k = (0.03, 0.51, 0)", "conduction_bottom_at": "zone-boundary point k = (0.5, 0.5, 0)", "valence_spin_splitting_meV": 1, "conduction_spin_splitting_meV": 0, "conduction_spin_splitting_coefficient_α_eV_Å": "under 0.05"}, "structure": {"cell": {"a": 7.909, "b": 2.399, "c": 3.489, "beta": 95.72}, "sites": [["B", "2a", 0, 0, 0], ["O", "2a", 0.435, 0, 0.8631], ["F", "2a", 0.1293, 0, 0.2742]], "relaxed_in": "r²SCAN+rVV10", "starting_structure": "a calculated one from the Alexandria database"}, "ground_state": {"method": "r²SCAN+rVV10", "program": "dft", "energy_above_hull_meV_per_atom": 81, "magnetic_order": "none"}, "notes_on_the_results": {"notes": ["Without the coupling, neither edge is a threefold level that lies clear of the other bands, so no split-off energy is given.", "Spins at the valence edge: the band's two branches lie within 1 meV of each other. The edge is a valley away from the k-points at which time reversal makes them meet, so it has no linear coefficient.", "Spins at the conduction edge: the band's two branches lie within 1 meV of each other. Near the zone-boundary point k = (0.5, 0.5, 0) they have no splitting that is linear in k, or one with a coefficient under 0.05 eV Å.", "The remaining notes are on the crystal's structure and ground state.", "The crystal lies 81 meV per atom above another structure of this formula, one from our own calculations in space group Pbca, whose strongest bonds, judged by their lengths, form layers."]}, "run_times": {"this_property": ["r²SCAN single point, 2 runs (3 atoms): 5 s (288 k-points) and 9 s (1,200 k-points) on 4 vCPUs (AMD EPYC).", "r²SCAN single point with band energies, 2 runs (3 atoms, 288 k-points): 5 s (bands at 8 k-points) and 7 s (bands at 414 k-points) on 4 vCPUs (AMD EPYC).", "r²SCAN+SOC single point with band energies (3 atoms, 288 k-points, with a search for the band edges over many further k-points): 10 s on 4 vCPUs (AMD EPYC).", "Together these used 2.4 vCPU-minutes."]}}